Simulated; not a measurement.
{"formula": "Mg3Rh5B2", "space_group": "P4/mbm", "property": "optical response and colour of a metal", "method": {"name": "r²SCAN", "program": "dft", "known_error": "In our tests on 21 metals, its reflectance near 633 nm missed the measured one by 4 percentage points in the median, but by 19 to 28 in copper, TiN and AuAl₂, and in an earlier test by 38 in VN."}, "notes": ["The spectrum is that of independent particles, without local fields or spin–orbit coupling. The free electrons' damping isn't calculated, but taken as 0.1 eV. The transitions between bands are smeared by 0.1 eV, and their lifetimes, which would smooth peaks and dips, are left out.", "A reflectance is a flat surface's at normal incidence, and the colour is that of its mirror reflection in daylight. They and ε are means over polarisations. The film is free-standing and has that mean ε, and the sunlight is AM1.5G. The sphere is far smaller than the wavelength, and a value for a range is a mean over photon energy.", "The lowest plasmon is taken as the first energy at which ε₁ rises through zero with an ε₂ under 2, or under 5 if that zero is sharp. The strongest peak of energy loss can lie far higher. Over 8 eV ε₁ often grazes zero, so the plasmon can be many eV wide, and another zero could have counted. Its energy hasn't been tested against measurement."], "structure": {"cell": {"a": 9.424, "c": 2.929}, "sites": [["Mg", "2a", 0, 0, 0], ["Mg", "4g", 0.1769, 0.6769, 0], ["Rh", "2c", 0, 0.5, 0.5], ["Rh", "8j", 0.0712, 0.2202, 0.5], ["B", "4g", 0.3744, 0.8744, 0]], "relaxed_in": "r²SCAN", "starting_structure": "a calculated one from the Materials Project"}, "values": {"unscreened_plasma_energy_of_free_electrons_eV": 4.87, "least_unscreened_plasma_energy_over_polarisations_eV": 3.54, "polarisation_of_plasmon_and_onset": "along c", "lowest_plasmon_eV": 17.12, "interband_onset_eV": null, "reflectance_percent": {"450 nm": 49, "550 nm": 50, "633 nm": 52, "650 nm": 53}, "permittivity_at_633_nm": {"ε1": -1.8, "ε2": 14}, "interband_ε2": {"0.5 eV": 49, "0.75 eV": 42, "1 eV": 27, "1.25 eV": 18, "1.5 eV": 17, "2 eV": 14, "3 eV": 10, "5 eV": 6.5}, "plasmonic_quality_−ε1/ε2_at_633_nm": 0.13, "colour_CIELAB": {"L*": 76, "a*": 0, "b*": 1, "C*": 1}, "sunlight_absorbed_by_an_opaque_piece_percent": 39, "daylight_through_a_10_nm_film_percent": 30, "width_of_hyperbolic_range_eV": 0.0, "absorption_of_a_small_sphere_in_water_um2_per_um3": {"400 to 700 nm": 21, "700 to 1350 nm": 6.0}, "mean_interband_ε2_from_800_to_2500_nm": 29}, "ground_state": {"method": "r²SCAN", "program": "dft", "energy_above_hull_meV_per_atom": 0, "magnetic_order": "none"}, "notes_on_the_results": {"notes": ["The free electrons' plasma energy is 4.87 eV (3.5 across c and 6.8 along c). The plasmon is given for light polarised along c, where the crystal conducts best. That polarisation's ε₁ first rises through zero at 2.13 eV, but with an ε₂ of 10 that is too damped to count as a plasmon. The lowest zero that is sharp, or has little loss, is the plasmon at 17.12 eV.", "For light polarised along c, the ε₂ of the transitions between bands is already over 1 at 0.3 eV, the lowest energy that is looked at, so no onset is given. A clear window, in which it stays under 1 just above the plasmon, is looked for only where the plasmon lies under 5 eV.", "The absorption of a small sphere of it in water has no strong, clear peak between 0.5 and 5 eV, but rises to 54 μm² per μm³ by 5 eV. The sphere's plasmon needs ε₁ near −3.5 and a small ε₂.", "From 5.31 eV to 6.96 eV, ε₁ is negative for one polarisation and positive for another, and that is the widest of several such stretches. But to count as hyperbolic it has to be larger in size than ε₂ in both, and no such range is 0.05 eV wide. Within that stretch it comes nearest at 6.32 eV, where ε is 1.3 + 5.5i across c and −1.6 + 5.2i along c."]}, "run_times": {"this_property": ["r²SCAN single point with independent-particle optics (20 atoms, 256 k-points, 256 bands, k·p interpolation between the k-points): 4.9 min on 4 vCPUs (AMD EPYC)."]}}